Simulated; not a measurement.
{"series": "On surfaces of Al₂O₃ that end in a halide, Al(CH₃)₃ hands one CH₃ to a metal atom, and leaves with one of the surface's halogen atoms", "what_changes": "the face or the site", "about": "These values are gathered from the members' own records, and the series may have further members that aren't given here. A pair of members is compared in the methods that have both. The methods disagree on it if two put it in opposite orders, each by more than any stated margin, and it's otherwise too close to tell if one is within that margin. Signs are counted likewise. A percentage is null where the mean size is within the margin. Agreement between methods doesn't show that they're right.", "quantities": [{"quantity": "the largest rise on the whole way from the reactants to the products, any desorption included, in eV", "methods_and_checks": ["A model of a step in thermal atomic layer etching. Materials and reagents are varied systematically, so this pair needn't be a known or workable etch. A star marks what is bound to the surface. Each gas is the one written molecule, though some would condense or form dimers, as those of Al and Ga do strongly. Plane-wave PAW DFT on slabs in the DFT code, with no zero-point terms. A learned potential proposed the structures, r²SCAN+rVV10 converged them, and any other method is a single point on those. This sort missed our check against the temperatures at which chlorosilanes begin to exchange Cl for F on fluoride powders, which tests only an order. Over 14 cases, the path's highest point over the free reagent in r²SCAN+rVV10 put 16 of 22 like pairs (73%) in the measured order, where the mark was 75% and chance gives 50%. No other reagent or sort of surface was tested. Si(CH₃)₄, which doesn't react, lay above SiCl₄ on 5 of the 5 fluorides that have both values, where the mark was 5 of 6. No single step's measured barrier was found. RPBE has no dispersion term, so can put a state that dispersion binds, as it does a large adsorbed molecule, far too high. The methods' agreement is therefore also counted without it. A search with twice the effort and another seed led DFT to a highest saddle or a product over 0.1 eV lower in 8 of 28 repeated cases (by up to 1.19 eV), and to another sort of outcome in 3. On bare oxides alone, it found a lower one in 4 of 7. "], "members": [{"member": "amorphous Al₂O₃ with 7.2 F per nm²", "note": "F* + Al(CH₃)₃ → CH₃* + AlF(CH₃)₂. Al goes to a terminal F of the same Al atom. Another pose relaxed to a reacted state, so there may be an easier way. The Al–F bond is already made at the path's start, and its forming may have a barrier. In r²SCAN+rVV10 this path's own products lie 0.7 eV above the saddle. It's on the prepared surface, which can rebuild to a lower form. In r²SCAN+rVV10 it is the leaving molecule's desorption (with any later settling of the surface), after the exchange, from the most strongly bound state that a separate search found, into which no path was calculated. Along the path alone it's 1.12 eV. Its own record lists a doubt.", "r²SCAN+rVV10": 2.05, "HSE06-D3(BJ)": 1.95, "rev-vdW-DF2": 1.64, "RPBE": 0.32, "ωB97M-V": 2.04}, {"member": "fluorinated α-Al₂O₃(0001), with 10.2 F per nm²", "note": "F* + Al(CH₃)₃ → CH₃* + AlF(CH₃)₂. Al goes to a terminal F of the same Al atom. The Al–F bond is already made at the path's start, and its forming may have a barrier. In r²SCAN+rVV10 this path's own products lie 0.9 eV above the saddle. It's on the prepared surface, which can rebuild to a lower form. In r²SCAN+rVV10 it is the leaving molecule's desorption (with any later settling of the surface), after the exchange, from the most strongly bound state that a separate search found, into which no path was calculated. Along the path alone it's 1.21 eV. Its own record lists a doubt.", "r²SCAN+rVV10": 2.0, "HSE06-D3(BJ)": 1.95, "rev-vdW-DF2": 1.72, "RPBE": 1.03, "ωB97M-V": 1.94}, {"member": "fluorinated α-Al₂O₃(0001), with 15.3 F per nm²", "note": "F* + Al(CH₃)₃ → CH₃* + AlF(CH₃)₂. Al goes to a bridging F of the same Al atom. The path also pulls the metal atom from its site. In r²SCAN+rVV10 this path's own products lie 1.2 eV above the saddle. Its path ends far above the lowest product."}], "agreement": {"margin": 0.03, "all methods but RPBE": {"on_each_member's_sign": {"agree": 2, "disagree": 0}, "on_each_pair's_order": {"agree": 0, "disagree": 1}}, "all methods": {"on_each_member's_sign": {"agree": 2, "disagree": 0}, "on_each_pair's_order": {"agree": 0, "disagree": 1}}, "HSE06-D3(BJ) against r²SCAN+rVV10": {"on_each_member's_sign": {"agree": 2, "disagree": 0}, "on_each_pair's_order": {"agree": 0, "disagree": 0, "too_close_to_tell": 1}, "mean_difference": -0.075, "mean_absolute_difference_as_percent_of_the_mean_size": 3.7, "mean_absolute_difference_in_changes_between_members_as_percent_of_their_mean_size": 100.0}, "rev-vdW-DF2 against r²SCAN+rVV10": {"on_each_member's_sign": {"agree": 2, "disagree": 0}, "on_each_pair's_order": {"agree": 0, "disagree": 1}, "mean_difference": -0.345, "mean_absolute_difference_as_percent_of_the_mean_size": 17.0, "mean_absolute_difference_in_changes_between_members_as_percent_of_their_mean_size": 260.0}, "ωB97M-V against r²SCAN+rVV10": {"on_each_member's_sign": {"agree": 2, "disagree": 0}, "on_each_pair's_order": {"agree": 1, "disagree": 0}, "mean_difference": -0.035, "mean_absolute_difference_as_percent_of_the_mean_size": 1.7, "mean_absolute_difference_in_changes_between_members_as_percent_of_their_mean_size": 100.0}, "RPBE against r²SCAN+rVV10": {"on_each_member's_sign": {"agree": 2, "disagree": 0}, "on_each_pair's_order": {"agree": 0, "disagree": 1}, "mean_difference": -1.35, "mean_absolute_difference_as_percent_of_the_mean_size": 66.7, "mean_absolute_difference_in_changes_between_members_as_percent_of_their_mean_size": 1520.0}}}, {"quantity": "the adsorption energy, in eV", "methods_and_checks": ["A model of a step in thermal atomic layer etching. Materials and reagents are varied systematically, so this pair needn't be a known or workable etch. A star marks what is bound to the surface. Each gas is the one written molecule, though some would condense or form dimers, as those of Al and Ga do strongly. Plane-wave PAW DFT on slabs in the DFT code, with no zero-point terms. A learned potential proposed the structures, r²SCAN+rVV10 converged them, and any other method is a single point on those. This sort missed our check against the temperatures at which chlorosilanes begin to exchange Cl for F on fluoride powders, which tests only an order. Over 14 cases, the path's highest point over the free reagent in r²SCAN+rVV10 put 16 of 22 like pairs (73%) in the measured order, where the mark was 75% and chance gives 50%. No other reagent or sort of surface was tested. Si(CH₃)₄, which doesn't react, lay above SiCl₄ on 5 of the 5 fluorides that have both values, where the mark was 5 of 6. No single step's measured barrier was found. RPBE has no dispersion term, so can put a state that dispersion binds, as it does a large adsorbed molecule, far too high. The methods' agreement is therefore also counted without it. A search with twice the effort and another seed led DFT to a highest saddle or a product over 0.1 eV lower in 8 of 28 repeated cases (by up to 1.19 eV), and to another sort of outcome in 3. On bare oxides alone, it found a lower one in 4 of 7. "], "members": [{"member": "amorphous Al₂O₃ with 7.2 F per nm²", "note": "F* + Al(CH₃)₃ → CH₃* + AlF(CH₃)₂. The gas is bound as an adduct, by its Al to the surface's F. A ligand has all but passed to the surface. It's on the prepared surface, which can rebuild to a lower form. Its own record lists a doubt.", "r²SCAN+rVV10": -1.59, "HSE06-D3(BJ)": -1.65, "rev-vdW-DF2": -1.46, "RPBE": -0.84, "ωB97M-V": -1.54}, {"member": "fluorinated α-Al₂O₃(0001), with 10.2 F per nm²", "note": "No reliable value was found."}, {"member": "fluorinated α-Al₂O₃(0001), with 15.3 F per nm²", "note": "F* + Al(CH₃)₃ → CH₃* + AlF(CH₃)₂. Its own record lists a doubt.", "r²SCAN+rVV10": -0.4, "HSE06-D3(BJ)": -0.49, "rev-vdW-DF2": -0.34, "RPBE": 0.23, "ωB97M-V": -0.43}], "agreement": {"margin": 0.03, "all methods but RPBE": {"on_each_member's_sign": {"agree": 2, "disagree": 0}, "on_each_pair's_order": {"agree": 1, "disagree": 0}}, "all methods": {"on_each_member's_sign": {"agree": 1, "disagree": 1}, "on_each_pair's_order": {"agree": 1, "disagree": 0}}, "HSE06-D3(BJ) against r²SCAN+rVV10": {"on_each_member's_sign": {"agree": 2, "disagree": 0}, "on_each_pair's_order": {"agree": 1, "disagree": 0}, "mean_difference": -0.075, "mean_absolute_difference_as_percent_of_the_mean_size": 7.5, "mean_absolute_difference_in_changes_between_members_as_percent_of_their_mean_size": 2.5}, "rev-vdW-DF2 against r²SCAN+rVV10": {"on_each_member's_sign": {"agree": 2, "disagree": 0}, "on_each_pair's_order": {"agree": 1, "disagree": 0}, "mean_difference": 0.095, "mean_absolute_difference_as_percent_of_the_mean_size": 9.5, "mean_absolute_difference_in_changes_between_members_as_percent_of_their_mean_size": 5.9}, "ωB97M-V against r²SCAN+rVV10": {"on_each_member's_sign": {"agree": 2, "disagree": 0}, "on_each_pair's_order": {"agree": 1, "disagree": 0}, "mean_difference": 0.01, "mean_absolute_difference_as_percent_of_the_mean_size": 4.0, "mean_absolute_difference_in_changes_between_members_as_percent_of_their_mean_size": 6.7}, "RPBE against r²SCAN+rVV10": {"on_each_member's_sign": {"agree": 1, "disagree": 1}, "on_each_pair's_order": {"agree": 1, "disagree": 0}, "mean_difference": 0.69, "mean_absolute_difference_as_percent_of_the_mean_size": 69.3, "mean_absolute_difference_in_changes_between_members_as_percent_of_their_mean_size": 10.1}}}, {"quantity": "the reaction energy, in eV", "methods_and_checks": ["A model of a step in thermal atomic layer etching. Materials and reagents are varied systematically, so this pair needn't be a known or workable etch. A star marks what is bound to the surface. Each gas is the one written molecule, though some would condense or form dimers, as those of Al and Ga do strongly. Plane-wave PAW DFT on slabs in the DFT code, with no zero-point terms. A learned potential proposed the structures, r²SCAN+rVV10 converged them, and any other method is a single point on those. This sort missed our check against the temperatures at which chlorosilanes begin to exchange Cl for F on fluoride powders, which tests only an order. Over 14 cases, the path's highest point over the free reagent in r²SCAN+rVV10 put 16 of 22 like pairs (73%) in the measured order, where the mark was 75% and chance gives 50%. No other reagent or sort of surface was tested. Si(CH₃)₄, which doesn't react, lay above SiCl₄ on 5 of the 5 fluorides that have both values, where the mark was 5 of 6. No single step's measured barrier was found. RPBE has no dispersion term, so can put a state that dispersion binds, as it does a large adsorbed molecule, far too high. The methods' agreement is therefore also counted without it. A search with twice the effort and another seed led DFT to a highest saddle or a product over 0.1 eV lower in 8 of 28 repeated cases (by up to 1.19 eV), and to another sort of outcome in 3. On bare oxides alone, it found a lower one in 4 of 7. "], "members": [{"member": "amorphous Al₂O₃ with 7.2 F per nm²", "note": "F* + Al(CH₃)₃ → CH₃* + AlF(CH₃)₂. It's on the prepared surface, which can rebuild to a lower form. The surface after is in the lowest form that was found with the ligand on that atom, and not the path's own. In that form the metal atom has moved by 2.9 Å, and the value includes that. Its own record lists a doubt.", "r²SCAN+rVV10": -0.35, "rev-vdW-DF2": -0.55, "RPBE": -0.69, "HSE06-D3(BJ)": -0.33, "ωB97M-V": -0.49}, {"member": "fluorinated α-Al₂O₃(0001), with 10.2 F per nm²", "note": "F* + Al(CH₃)₃ → CH₃* + AlF(CH₃)₂. It's on the prepared surface, which can rebuild to a lower form. Its own record lists a doubt.", "r²SCAN+rVV10": -0.43, "HSE06-D3(BJ)": -0.47, "rev-vdW-DF2": -0.48, "RPBE": -0.39, "ωB97M-V": -0.48}, {"member": "fluorinated α-Al₂O₃(0001), with 15.3 F per nm²", "note": "F* + Al(CH₃)₃ → CH₃* + AlF(CH₃)₂. The surface after is in the lowest form that was found with the ligand on that atom, and not the path's own. Its own record lists a doubt.", "r²SCAN+rVV10": 0.85, "rev-vdW-DF2": 0.76, "RPBE": 0.97, "HSE06-D3(BJ)": 0.75, "ωB97M-V": 0.79}], "agreement": {"margin": 0.03, "all methods but RPBE": {"on_each_member's_sign": {"agree": 3, "disagree": 0}, "on_each_pair's_order": {"agree": 2, "disagree": 1}}, "all methods": {"on_each_member's_sign": {"agree": 3, "disagree": 0}, "on_each_pair's_order": {"agree": 2, "disagree": 1}}, "rev-vdW-DF2 against r²SCAN+rVV10": {"on_each_member's_sign": {"agree": 3, "disagree": 0}, "on_each_pair's_order": {"agree": 2, "disagree": 1}, "mean_difference": -0.113, "mean_absolute_difference_as_percent_of_the_mean_size": 20.9, "mean_absolute_difference_in_changes_between_members_as_percent_of_their_mean_size": 11.7}, "HSE06-D3(BJ) against r²SCAN+rVV10": {"on_each_member's_sign": {"agree": 3, "disagree": 0}, "on_each_pair's_order": {"agree": 3, "disagree": 0}, "mean_difference": -0.04, "mean_absolute_difference_as_percent_of_the_mean_size": 9.8, "mean_absolute_difference_in_changes_between_members_as_percent_of_their_mean_size": 9.4}, "ωB97M-V against r²SCAN+rVV10": {"on_each_member's_sign": {"agree": 3, "disagree": 0}, "on_each_pair's_order": {"agree": 2, "disagree": 0, "too_close_to_tell": 1}, "mean_difference": -0.0833, "mean_absolute_difference_as_percent_of_the_mean_size": 15.3, "mean_absolute_difference_in_changes_between_members_as_percent_of_their_mean_size": 7.0}, "RPBE against r²SCAN+rVV10": {"on_each_member's_sign": {"agree": 3, "disagree": 0}, "on_each_pair's_order": {"agree": 2, "disagree": 1}, "mean_difference": -0.06, "mean_absolute_difference_as_percent_of_the_mean_size": 30.7, "mean_absolute_difference_in_changes_between_members_as_percent_of_their_mean_size": 35.9}}}]}